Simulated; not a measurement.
{"what": "the O 1s and Si 2p XPS lines at a defect", "defect": "a dangling bond on Si, backed by two N and one O", "passivant": "OH", "place": "3.5 Å into the amorphous Si₂N₂O from interface 1, Si(001) under Si₂N₂O", "stack": "Si₂N₂O on Si(001)", "model": "The clean cell has 244 atoms and is 11.5 × 11.5 Å in the plane. It repeats 18 Å of Si and 10 Å of amorphous Si₂N₂O, with no vacuum. In the plane the Si has r²SCAN's lattice constant (a = 5.444 Å). The film is one small, fully bonded network of about 2.9 g/cm³, which stands in for the glass. The channel's atoms with one, two and three bonds to O or N number 2, 6 and 1 at interface 1, and 2, 6 and 1 at interface 2. The cell is one of 48 networks that were annealed by switching bonds under a model of springs, with eight H atoms on chosen sorts of site. The learned potential PET-MAD relaxed the lowest, and r²SCAN chose among eight for a low energy, a clean gap, a small field in the channel and a usual density. The first choice broke bonds as it aged, and this is a later one. The cell was aged until 47 anneals and pushes with PET-MAD proposed nothing that r²SCAN put 0.01 eV lower. r²SCAN then relaxed its atoms and its period. A real interface has many local structures, and this is only one.", "method": "XPS binding energies by ΔSCF in VASP 6.6.1, with plane waves to 420 eV and PAW potentials, in the screened hybrid HSE06, the meta-GGA r²SCAN and the GGA PBEsol, each self-consistent. A binding energy is the total energy with one core electron taken from one atom, less the ground state's, with the atoms held. The valence electrons relax about the hole. The hole is spherical and has no spin, and the other core electrons are frozen, so there are no multiplets, spin–orbit splittings, satellites or widths. The structures were relaxed beforehand in our DFT code's HSE06. The runs have the one k-point (¼, ¼, ¼). The electron leaves the cell, and the hole's periodic images are removed by this study's own solution of Komsa and Pasquarello's model, with the layers' calculated optical permittivities. That leaves a lone hole at its nearest interface, with the thick layer on each side going on for ever, and with any layer of under 8.5 Å between them as it is. No layer has free carriers. The defect has the lowest form that a search found near its site, from starts that were built by rule or proposed by learned potentials. It's named as it was built, and its bonds show what it became. Only a few of the added and near atoms have a hole. Most near ones were picked for a bond to an added atom or for the largest change of their potential in our DFT code, so they aren't typical. Each charge has the spin that a search for lower electronic states found in our DFT code, and keeps it with the hole. Of the charges that stayed at the defect, those given are up to three that HSE06 has lowest as the Fermi level crosses the gap of Si, with the one at its top, and the neutral one of a bare O vacancy. None under −4 was tried, and those over +4 only for some impurities and added protons. The defect's own images are removed by that model too, with static permittivities, and its cell is lined up with the clean stack at the far atoms. The PAW files are H, N, O and Si_GW. VASP's warning from BRMIX comes once, as a charged cell's run starts from neutral atoms' densities, and is harmless there. Where mixing didn't settle, a run went on by direct minimisation, and any error from FEXCP is that first try's.", "known_errors": "Against measurements, this study's HSE06 values (r²SCAN's at metals) were off on average by 0.32 eV (28.4%) in 55 shifts of atoms at interfaces or defects (with the right sign in 50 of the 51 of 0.3 eV or more), 0.33 eV (12.1%) in 16 shifts between layers (with the right sign in 16 of the 16 of 0.3 eV or more) and 0.42 eV (42% of a typical shift of 1 eV) in 38 lines counted from another element's or from a metal's Fermi level. Our marks are 25% with nine right signs in ten for each of the first two groups, and 0.5 eV for the third. By those, the first misses. Without GeO₂'s values, whose miss led us to change Ge's PAW file, the first group was 0.29 eV (26.6%) off, and the first misses. 49 more measured values have no calculated one. A measured peak's assignment to a bonding is itself often inferred, and some were measured on another shell, as Ga's and Ge's 3d. Of the shifts in the first two groups, O's 12 were 0.50 eV (32.1%) off; Si's 36 were 0.20 eV (10.8%) off. As a test of the frozen core, HSE06's shifts between gas molecules were set against all-electron ΔSCF in PySCF: O 1s was, on average over 15 shifts, 0.02 eV (1%) off; Si 2p was, on average over 5 shifts, 0.26 eV (12%) too large. In r²SCAN, a cell of twice the area moved six shifts in three clean stacks by up to 0.04 eV (4% of a shift of 1 eV), and a 4 × 4 mesh of k-points by up to 0.01. A shift between two layers includes this model's interface dipole. Its error can only be judged from the band offsets, which have the functional's own error too. Over this study's defects the size checks average 0.02, 0.03 and 0.07 eV at charges 0, ±1 and ±2 (about 9, 3 and 6% of the initial-state changes), though far-reaching forms have none. At ±3 and ±4, where few have one, the correction for the defect's images averages 0.4 eV (25%). No higher charge has one, so those are the least sure. ", "conventions": "A shift is positive where the binding energy is higher, and counts from a layer's mean line in the clean stack: O 1s from that of the amorphous Si₂N₂O and Si 2p from that of the Si. A mean line is that of the layer's regular inner atoms, with their mean initial state and the mean screening of up to three of them. A shift's initial-state part is that of the core's Kohn–Sham level in the ground state, and its final-state part is the rest, which comes from how the hole is screened. Each binding energy is calculated as a difference from the same line in a gas, and put on an absolute scale by the measured O 1s at 539.9 eV in H₂O (as given in Huang, J. Chem. Theory Comput., 20, 7990, 2024) and Si 2p at 107.3 eV in SiH₄ (as given in Ozaki, arXiv:1607.05544, 2016). A shift uses no measured value. The valence edge of Si is its bulk's, at the layer's middle in the clean stack, in each functional's own bands, and a crystal's includes spin–orbit coupling. Its distance from this cell's last filled level is our DFT code's, with r²SCAN's for PBEsol. A measurement from the Fermi level is higher by that level's height over the edge. An IAO charge is an atom's charge in our DFT code's intrinsic atomic orbitals, in HSE06, without the hole. Atoms keep their numbers in the clean stack. A depth counts from the plane that divides two layers, which an interface's own atoms can lie on either side of. Both interfaces are Si(001) under Si₂N₂O. Added atoms follow the last. A change is an atom's binding energy with the defect, less its own in the clean stack. Places in Å count from the defect's centre, with z across the layers.", "mean_lines_of_the_clean_stack": [{"line": "Si 2p", "layer": "Si", "inner_atoms": 81, "of_which_a_hole_counts_in_the_mean": 1, "shift_eV": "the zero", "Si 2p binding energy from the valence edge of Si, eV": {"HSE06": 99.16, "r²SCAN": 99.3, "PBEsol": 99.62}, "standard_deviation_of_their_initial_state_shifts_in_PBEsol_eV": 0.12, "slope_of_the_layer's_initial_state_shifts_along_z_in_PBEsol_eV_per_nm": -0.03, "part of the line that is screening by the other layers, in the continuum model, eV": 0.02}, {"line": "Si 2p", "layer": "amorphous Si₂N₂O", "inner_atoms": 18, "of_which_a_hole_counts_in_the_mean": 3, "shift_eV": {"HSE06": 2.82, "r²SCAN": 2.94, "PBEsol": 2.61}, "Si 2p binding energy from the valence edge of Si, eV": {"HSE06": 101.98, "r²SCAN": 102.24, "PBEsol": 102.23}, "standard_deviation_of_their_initial_state_shifts_in_PBEsol_eV": 0.3, "slope_of_the_layer's_initial_state_shifts_along_z_in_PBEsol_eV_per_nm": 0.22, "part of the line that is screening by the other layers, in the continuum model, eV": -0.16}, {"line": "O 1s", "layer": "amorphous Si₂N₂O", "inner_atoms": 5, "of_which_a_hole_counts_in_the_mean": 3, "shift_eV": "the zero", "O 1s binding energy from the valence edge of Si, eV": {"HSE06": 531.49, "r²SCAN": 531.83, "PBEsol": 531.99}, "standard_deviation_of_their_initial_state_shifts_in_PBEsol_eV": 0.11, "slope_of_the_layer's_initial_state_shifts_along_z_in_PBEsol_eV_per_nm": 0.22, "part of the line that is screening by the other layers, in the continuum model, eV": -0.15}], "the_same_atoms_in_the_clean_stack": [{"atom": "Si177", "place": "3.5 Å into the amorphous Si₂N₂O from interface 1", "bonds_angstrom": {"H178": 1.456, "O224": 1.629, "N145": 1.741, "N136": 1.742}, "iao_charge": 1.35, "Si 2p shift, eV": {"HSE06": 2.42, "r²SCAN": 2.52, "PBEsol": 2.22}, "parts_of_PBEsol's_shift_eV": {"initial_state": 0.64, "final_state": 1.58}}, {"atom": "O230", "place": "4.2 Å into the amorphous Si₂N₂O from interface 2", "bonds_angstrom": {"Si205": 1.589, "Si204": 1.606}, "bond_angles_degrees": [114], "iao_charge": -0.9, "O 1s shift, eV": {"HSE06": 0.35, "r²SCAN": 0.33, "PBEsol": 0.32}, "parts_of_PBEsol's_shift_eV": {"initial_state": 0.2, "final_state": 0.12}}], "with_the_defect": [{"charge": "0", "net_spin_moment_mu_B": 0, "Fermi levels at which our DFT code's HSE06 has it lowest of the charges that stayed at the defect, in eV over the valence edge of Si where that layer comes nearest, in a gap of 1.13 eV": [0.0, 1.13], "place": "3.9 Å into the amorphous Si₂N₂O from interface 1", "new_bonds_angstrom": {"Si177–O245": 1.59, "O245–H246": 0.97}, "atoms_with_a_hole": [{"atom": "O245", "which": "added", "place": "3.9 Å into the amorphous Si₂N₂O from interface 1", "bonds_angstrom": {"H246": 0.968, "Si177": 1.588}, "bond_angles_degrees": [122], "iao_charge": -0.85, "O 1s shift, eV": {"HSE06": 0.22, "r²SCAN": 0.23, "PBEsol": 0.17}, "parts_of_PBEsol's_shift_eV": {"initial_state": -0.21, "final_state": 0.38}}, {"atom": "Si177", "which": "bonded to the added O", "place": "3.5 Å into the amorphous Si₂N₂O from interface 1", "bonds_angstrom": {"O245": 1.588, "O224": 1.622, "N136": 1.73, "N145": 1.734}, "iao_charge": 1.65, "Si 2p shift, eV": {"HSE06": 2.66, "r²SCAN": 2.77, "PBEsol": 2.43}, "parts_of_PBEsol's_shift_eV": {"initial_state": 0.73, "final_state": 1.7}, "change_eV": {"HSE06": 0.24, "r²SCAN": 0.25, "PBEsol": 0.21}, "parts_of_PBEsol's_change_eV": {"initial_state": 0.09, "final_state": 0.12}}, {"atom": "O230", "which": "2.6 Å from the defect's centre", "place": "4.1 Å into the amorphous Si₂N₂O from interface 2", "bonds_angstrom": {"Si205": 1.599, "Si204": 1.618}, "bond_angles_degrees": [116], "iao_charge": -0.89, "O 1s shift, eV": {"HSE06": 0.74, "r²SCAN": 0.73, "PBEsol": 0.73}, "parts_of_PBEsol's_shift_eV": {"initial_state": 0.61, "final_state": 0.12}, "change_eV": {"HSE06": 0.39, "r²SCAN": 0.4, "PBEsol": 0.4}, "parts_of_PBEsol's_change_eV": {"initial_state": 0.41, "final_state": -0.01}}], "near_atoms_angstrom": {"O245": [-0.39, 0.21, -0.08], "H246": [-0.07, 0.86, 0.56], "Si177": [0.46, -1.07, -0.48], "O224": [2.06, -0.83, -0.36], "N136": [0.24, -1.33, -2.18], "N145": [0.05, -2.54, 0.34], "O230": [-0.05, 1.85, 1.85], "H168": [-2.0, -1.71, 1.18], "O220": [-2.33, -1.25, -1.31], "Si184": [-1.37, -1.06, -2.62], "O231": [-1.8, 2.23, -1.31], "H174": [-0.11, 2.36, -2.2], "Si204": [-1.5, 1.72, 2.56], "Si205": [1.21, 1.67, 2.8], "O241": [-1.45, 0.22, 3.16], "N125": [-2.62, 2.13, 1.38], "Si196": [2.85, -2.27, -0.54], "Si197": [1.13, -3.59, 1.28], "Si190": [0.84, -2.88, -2.65], "Si182": [-0.51, -3.97, -0.54], "O239": [2.12, -3.16, -1.69]}, "PBEsol's initial-state changes of the near atoms' lines, with no hole, eV": {"Si177 2p": 0.09, "O224 1s": -0.02, "N136 1s": -0.1, "N145 1s": -0.07, "O230 1s": 0.41, "O220 1s": -0.16, "Si184 2p": -0.04, "O231 1s": -0.16, "Si204 2p": 0.17, "Si205 2p": 0.2, "O241 1s": 0.07, "N125 1s": 0.07, "Si196 2p": -0.01, "Si197 2p": -0.01, "Si190 2p": -0.05, "Si182 2p": -0.03, "O239 1s": 0.01}}], "agreement_of_the_functionals_on_the_changes": {"margin": 0.1, "all methods": {"on_each_atom's_sign": {"agree": 2, "disagree": 0}, "on_each_pair's_order": {"agree": 1, "disagree": 0}}, "r²SCAN against HSE06": {"on_each_atom's_sign": {"agree": 2, "disagree": 0}, "on_each_pair's_order": {"agree": 1, "disagree": 0}, "mean_difference": 0.01, "mean_absolute_difference_as_percent_of_the_mean_size": 3.2, "mean_absolute_difference_in_changes_between_atoms_as_percent_of_their_mean_size": 0.0}, "PBEsol against HSE06": {"on_each_atom's_sign": {"agree": 2, "disagree": 0}, "on_each_pair's_order": {"agree": 1, "disagree": 0}, "mean_difference": -0.01, "mean_absolute_difference_as_percent_of_the_mean_size": 6.3, "mean_absolute_difference_in_changes_between_atoms_as_percent_of_their_mean_size": 26.7}}, "median minutes for one hole on 32 CPUs, with each functional starting from the last one's orbitals": {"PBEsol": 3.2, "r²SCAN": 4.0, "HSE06": 17.7}, "run_times": ["single points of the ground state in VASP, in PBEsol, then r²SCAN, then HSE06, 2 runs (244 to 245 atoms): 1,969 to 2,031 s each on 32 vCPUs (AMD EPYC).", "single points with a core hole in VASP, in PBEsol, then r²SCAN, then HSE06, 12 runs (244 to 245 atoms): 1,177 to 1,900 s each on 32 vCPUs (AMD EPYC, Intel Xeon)."]}